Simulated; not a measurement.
{"film": "amorphous In–Ga–Zn oxide (In:Ga:Zn = 3:2:1)", "defect": "one added H", "method": "Plane-wave PAW DFT in VASP 6.6.1, with the potentials In_d, Ga_d_GW, Zn, O and H, at 450 eV, in a periodic amorphous cell of about 72 metal atoms, made self-consistent at the one k-point (¼, ¼, ¼). Each run begins with a rough one in PBEsol, which in a charged cell gives a BRMIX warning, as it starts from neutral atoms. Every run is a single point at a structure that r²SCAN relaxed in our DFT code, in a cell that a learned potential had quenched. A defect's structure is a minimum from a search about one site. It needn't be the lowest there, nor its charge the stable one. The cell has one defect for about 100 O, and a uniform background cancels any charge. Its O are matched to the perfect film's by the least movement, which also names any vacant site, and a distance from the defect is from the nearest of that site and its H. r²SCAN and LAK are meta-GGAs, and HSE06 is a screened hybrid. A shift is a core electron's binding energy, as XPS sees it, less its element's mean in the perfect cell. An initial-state shift has no hole, and is that of the depth of r²SCAN's 1s level, for the metals too. A shift with the hole comes from the cost in total energy of taking an electron from one atom's O 1s, In 3d, Ga 2p or Zn 2p shell and out of the cell, while the valence electrons relax, without spin, and the atoms and the other core electrons are held. That cost less the 1s level's depth is set against its mean over eight O, or two atoms of that metal, drawn at random from the perfect cell, and the difference is added to the initial-state shift. A defect's cell is aligned with the perfect one on the levels of the half of the atoms that lie furthest from the defect. The atoms described are any hydroxyl's O, the nearest metal to any H on metal and, where electrons are trapped, the nearby metal or pair of metals whose spheres gain most s electrons in r²SCAN. Beside an H, those must also match the metals that hold the electrons in our DFT code. If that leaves no O or no metal, the most changed one is added, which is that within 4 Å whose 1s level the defect moves most, up or down. In, Ga and Zn count as bonded to O within 2.65, 2.35 and 2.5 Å, and to H within 2.45, 2.2 and 2.25, and H to O within 1.3.", "film's_making": "The film is modelled by 8 cubic, periodic and stoichiometric cells of 174 atoms, with no surface and no hydrogen of their own. A learned potential cooled each from a melt, at 10 K/ps from 1,900 to 700 K, at no pressure. r²SCAN relaxed the cells to zero pressure, though a cube keeps a shear stress of about 1 GPa, and aged them: it put a vacancy (neutral, and +2) or a proton at each O, or a hydride beside each metal atom, relaxed, undid that and relaxed again, and kept any form that was over 0.04 eV lower with no O–O or metal–metal bond. A wider search can still find lower ones. A sputtered or ALD film isn't made so, and its structure may differ.", "known_errors": "An initial-state shift can have the wrong sign beside a defect: in our first 450 or so defects, r²SCAN's hole added 0.4 to 1.0 eV at a hydroxyl, and took 0.3 to 1.0 eV from a metal with trapped electrons, 0.2 ± 0.1 from a hydride's metal and 0.1 ± 0.2 from an O beside a vacancy. Beside a charged defect that was alone, with no free carriers, the shifts would be roughly 0.2 eV higher for each positive charge and lower for each negative one, which can be 100% of them, and that isn't added. The few drawn atoms leave the zero of the shifts with a hole unsure by about 0.04 eV, or 8% of a shift of 0.5 eV. In five defects' cells, a cutoff of 600 eV or four k-points moved r²SCAN's shifts by at most 0.01 eV, or 2% of their mean size. Between gases, such shifts were within about 5% of those of PySCF with all electrons, though each metal had only two or three gases. No larger cell was tried, and no second code has repeated a film.", "lab_check": "Against hydroxyls' measured O 1s shifts in eight crystalline hydroxides and oxyhydroxides, r²SCAN's were 14% (0.16 eV) off on average, mostly too small, which passes our bar of 25%. LAK's and HSE06's were 12% off. In amorphous InGaZnO₄, ZnGa₂O₄ and ZnAl₂O₄, seven separations of O 1s from a metal's line, less the same in that metal's own oxide, were 92% (0.23 eV) off in r²SCAN, which misses that bar, though the sources themselves scatter by 0.1 to 0.3 eV. The shifts of metal–metal bonds in GaSe and InSe had the right sign and were 33% too small, but are too few for a test. No shift at a vacancy or a hydride was checked.", "series": "XPS shifts: added H atoms in amorphous In–Ga–Zn oxide (In:Ga:Zn = 3:2:1)", "cell": {"name": "cell 1, site 159", "atoms_with_no_defect": "In36 Ga24 Zn12 O102", "side_Å": 13.07, "film's_density_g/cm³": 6.15}, "charge": "+1", "hydrogen_is": "a hydroxyl", "atoms_within_4_Å_of_the_defect_or_described_below,_by_their_numbers_in_this_cell,_xyz_in_Å": "H 174: 0.00 0.00 0.00; O 152: -0.52 -0.66 -0.52; O 92: 0.69 1.07 1.19; In 15: -2.24 -0.61 0.77; In 27: 0.88 -2.34 -0.67; Ga 37: 2.25 0.00 1.37; O 168: 1.00 1.75 -1.71; O 138: 1.65 -1.73 1.14; Ga 42: 0.87 2.50 -0.05; Zn 65: -0.05 0.35 -2.67; O 107: 1.35 -1.06 -2.50; O 159: -1.69 0.46 2.51; O 88: -2.87 1.38 0.01; O 147: 3.26 0.52 -0.03; Ga 45: -0.10 1.53 2.93; O 93: -1.49 -2.20 2.27; In 24: 2.87 0.41 -2.14; O 128: -1.76 -0.41 -3.19; O 126: -3.08 -1.91 -0.61; O 110: -0.51 3.73 -0.06; Ga 57: -2.39 -1.89 -2.23; O 156: -0.40 -3.87 0.03; Ga 41: -0.90 -1.09 3.72", "atoms": [{"line": "O 1s of atom 152", "is": "a hydroxyl's O", "neighbours_(and_how_many_O_each_metal_has)": "In at 2.15 Å (6 O), In at 2.19 Å (5 O), Zn at 2.42 Å (5 O); H at 0.985 Å", "from_the_defect_Å": 0.98, "in_the_perfect_film": "Ga at 2.01 Å (5 O), In at 2.12 Å (5 O), In at 2.12 Å (5 O), Zn at 2.15 Å (5 O)", "moved_from_there_Å": 0.6, "initial-state_shift_in_r²SCAN_eV": 0.54, "of_which_the_change_from_the_perfect_film_eV": 0.82, "shift_with_the_hole_eV": {"r²SCAN": 1.13, "LAK": 1.26, "HSE06": 1.14}}, {"line": "Ga 2p of atom 57", "is": "the most changed metal within 4 Å", "neighbours": "O at 1.77, 1.85, 1.87 and 1.89 Å; nearest metal Zn at 2.78 Å", "from_the_defect_Å": 3.78, "in_the_perfect_film": "O at 1.81, 1.94, 1.95, 1.95 and 2.01 Å; nearest metal Zn at 2.83 Å", "moved_from_there_Å": 0.25, "initial-state_shift_in_r²SCAN_eV": 0.29, "of_which_the_change_from_the_perfect_film_eV": 0.49, "shift_with_the_hole_eV": {"r²SCAN": 0.34, "LAK": 0.32, "HSE06": 0.35}}], "other_atoms_within_4_Å": {"columns": "the atom (and its neighbours), its distance from the defect in Å, its initial-state shift in r²SCAN, and the change in that from the perfect film, in eV", "rows": ["O 92 (Ga3) 1.75 0.65 0.20", "In 15 (6 O, was 5 O) 2.45 -0.02 0.01", "In 27 (5 O) 2.59 -0.01 0.25", "Ga 37 (4 O) 2.63 0.06 0.08", "O 168 (In2GaZn) 2.64 0.15 0.08", "O 138 (In2Ga) 2.65 -0.11 0.00", "Ga 42 (4 O) 2.65 -0.10 0.07", "Zn 65 (5 O) 2.69 -0.17 0.19", "O 107 (In3Zn) 3.04 -0.07 0.22", "O 159 (In2Ga2) 3.06 0.19 -0.01", "O 88 (In4) 3.18 -0.31 -0.01", "O 147 (In2Ga) 3.30 -0.27 0.01", "Ga 45 (5 O) 3.30 -0.03 0.07", "O 93 (In3Ga) 3.49 0.07 0.04", "In 24 (6 O) 3.60 -0.33 0.07", "O 128 (Ga2Zn2) 3.66 0.70 0.27", "O 126 (InGaZn) 3.67 0.04 0.69", "O 110 (In2Ga) 3.77 0.16 0.02", "O 156 (In3) 3.89 -0.52 0.14", "Ga 41 (5 O) 3.98 0.00 0.03"]}, "initial-state_shifts_in_r²SCAN_of_the_cell's_101_O_other_than_a_hydroxyl's": {"mean_change_from_the_perfect_film_of_the_12_within_4_Å_eV": 0.14, "greatest_eV": {"here": 1.17, "at_the_same_sites_in_the_perfect_film": 1.12}, "number_over_+0.8_eV": {"here": 1, "at_the_same_sites_in_the_perfect_film": 1}}, "rough_addition_to_the_shifts_beside_the_defect_if_it_were_alone,_with_no_background_or_free_carriers,_as_a_point_charge_in_the_film's_calculated_static_permittivity_eV": 0.18, "mean_seconds_for_one_hole_on_16_vCPUs,_with_the_last_two_starting_from_r²SCAN's_orbitals": {"the start in PBEsol": 239, "r²SCAN": 482, "LAK": 592, "HSE06": 2580}, "run_times": ["r²SCAN ground state, with core levels and field gradients, in VASP, 2 runs (174 to 175 atoms): 734 to 968 s each on 16 vCPUs (AMD EPYC).", "single points with a core hole in r²SCAN, then LAK, then HSE06, in VASP, 2 runs (175 atoms): 3,753 to 4,038 s each on 16 vCPUs (AMD EPYC, Intel Xeon).", "LAK ground state, with core levels and field gradients, in VASP (175 atoms): 1,047 s on 16 vCPUs (AMD EPYC).", "HSE06 ground state, with core levels and field gradients, in VASP (175 atoms): 3,317 s on 16 vCPUs (Intel Xeon)."]}